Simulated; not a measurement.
{"material": "amorphous SiO₂/largely crystalline HfO₂ with an oxide layer of V, at 3.6×10¹⁴ cations/cm²", "family": "thinner and thicker dipole layers between amorphous silica and largely crystalline hafnia", "design": {"dopant": "V", "codopant": null, "share": 50, "cations": 4}, "added_cations_1e14_per_cm2": {"V": 3.63}, "method": "Learned potentials made this structure. NEP89 quenched the two films, and PET-MAD relaxed them, and then, with every mass set to 25 u, melted the middle of the stack at 5000 K, held it at 3200 K for 4.5 ps, cooled it to 1400 K in 9 ps and then to 100 K, and relaxed it. r²SCAN at 500 eV (PAW, Γ point, dipole correction) then relaxed it for up to 12 steps, towards 0.12 eV/Å. Atoms tagged 0 stayed where the potentials put them, and those tagged 2 moved as one body. The undoped stacks' and crystalline oxides' values were calculated beforehand in the DFT code, with the same PAW files. A threshold shift is the vacuum step of a blank, which is the same stack with a layer of HfO₂, less this stack's. The blank's layer has as many cations as this one. What HSE06 adds to the blank is taken from a blank with eight. No cell was tested for whether bonds still join the silica to the hafnia.", "check_against_measurements": "At this dose the method failed its check. With La, Al and Y, mean shifts from the blank were 0.165 V off, where predicting no shift gives 0.166, though the three came out in the measured order. From the stack with no layer, which wasn't the check's zero, they were 0.05 V off. The measured values were interpolated or scaled from other doses, and the other elements and quantities are unchecked at this one. No measured shift was compared for V.", "limits": "There is no silicon channel, gate metal or fixed charge, and the layer was put at the interface by hand. The potentials have no explicit long-range electrostatics. PET-MAD's energies favour large dipoles more than r²SCAN's do, so it probably exaggerates differences between layers. The slab's free faces can set its gap. The melt's height is fixed by an assumed volume for each oxide, which the added thickness mostly repeats.", "note": "This is one small glass. Its step scatters from glass to glass by 0.6 to 1.2 V, depending on the layer, so only the mean of many is a prediction. A state's shares are as the DFT code divides it among the atoms, and another division would give other shares.", "zero_of_the_shifts": "The blank only adds HfO₂ to HfO₂, which should shift nothing, yet its vacuum step lies 0.21 ± 0.05 V from that of the stack with no layer, for an unknown cause. So the zero of these shifts is unsure by about that much, and those from the blank were mostly more negative than the measured ones. This layer's mean shift is negative from the blank and positive from the stack with no layer, so the calculation doesn't show which way it moves a threshold.", "threshold_shift_of_all_cells_V": {"mean": -0.183, "standard_error": 0.064, "cells": 127, "mean_from_the_stack_with_no_layer": 0.032}, "r2SCAN": {"vacuum_step_hafnia_less_silica_eV": -0.768, "slab_gap_eV": 1.844, "highest_filled_state_shares": {"Si": 0.0, "O": 0.95, "Hf": 0.05, "V": 0.0}, "lowest_empty_state_shares": {"Si": 0.01, "O": 0.29, "Hf": 0.02, "V": 0.68}, "threshold_shift_V": -1.168, "largest_force_left_eV_per_angstrom": 0.067, "dopants": {"V": {"effective_coordination_number": 3.71, "oxygen_bond_angstrom": 1.704, "share_of_its_oxygens_on_Si": 0.24, "share_of_its_oxygens_on_Hf": 0.76}}, "Si_O_Si_bridges": 44, "oxygens_on_one_Si": 8, "O_O_bonds": 0}, "structure_from_the_learned_potentials": {"cell_angstrom": [10.5, 10.5, 28.0], "elements": "Si O O O O Si Si O O O Si O Si O O Si Si O Si Si O O O O O O O Si O O Si O O O O O O O Si O Si Si O O Si O Si O O O O Si O O O O Si O O O Si O O Si O O Si O O Si Si Si O Hf Hf O O O O O O O O Hf O Hf O O O O O Hf O Hf O Hf O O O O O Hf Hf O O Hf Hf O O O O O Hf Hf O O O O Hf Hf O O O O Hf Hf O O O O Hf Hf O O Hf Hf O Hf Hf O O O Hf O O O V V O O O V O O O O O V", "tags": "00000101101101110010101010110010110000110110010101101101111000011010010022122212111111222121212112212111221211122211112212211211122222211221221111111111111111", "positions_angstrom": [[2.89, 8.423, 5.608], [7.888, 6.806, 5.956], [8.286, 2.009, 6.934], [9.665, 8.575, 5.46], [4.387, 8.602, 5.032], [9.072, 2.32, 12.144], [6.776, 9.222, 8.489], [4.091, 3.346, 9.634], [0.039, 5.202, 12.651], [8.072, 8.752, 7.626], [9.76, 8.806, 10.82], [0.072, 5.374, 10.092], [1.938, 3.24, 6.675], [7.169, 10.496, 9.405], [8.003, 6.049, 13.682], [9.335, 6.233, 9.559], [1.843, 8.073, 8.149], [3.144, 2.26, 6.195], [7.127, 7.488, 10.883], [1.388, 6.0, 6.15], [6.097, 2.081, 10.374], [4.971, 0.527, 5.443], [0.425, 8.238, 11.801], [1.742, 9.541, 5.251], [8.026, 6.175, 10.519], [8.966, 5.626, 8.144], [9.793, 7.797, 9.535], [9.086, 4.891, 13.344], [0.643, 9.047, 7.608], [0.4, 2.81, 6.371], [0.305, 1.224, 9.962], [2.182, 4.626, 5.912], [3.026, 8.798, 11.961], [8.374, 3.767, 12.394], [7.006, 9.18, 5.198], [5.868, 2.868, 5.887], [1.496, 6.551, 7.681], [10.315, 5.756, 5.852], [1.9, 7.881, 11.238], [6.383, 8.052, 9.549], [8.16, 8.385, 6.031], [6.83, 0.728, 10.809], [8.07, 1.139, 11.728], [10.125, 0.452, 5.98], [8.85, 5.644, 6.521], [1.918, 1.534, 9.971], [0.329, 9.528, 6.07], [2.131, 8.244, 9.694], [4.987, 1.571, 7.946], [10.128, 2.362, 10.91], [2.139, 6.33, 11.548], [9.874, 1.693, 6.952], [10.282, 10.288, 10.485], [5.946, 10.299, 11.809], [2.157, 7.042, 5.172], [6.034, 7.076, 11.987], [5.989, 10.226, 13.426], [1.938, 3.879, 11.007], [8.241, 8.633, 11.393], [5.635, 9.435, 7.362], [4.702, 1.822, 6.354], [6.578, 3.609, 8.248], [3.113, 8.473, 7.225], [1.027, 5.155, 11.366], [7.117, 7.304, 17.89], [1.97, 3.516, 8.26], [2.496, 3.063, 9.725], [10.328, 1.296, 8.437], [8.047, 4.34, 6.057], [5.45, 2.696, 9.039], [7.188, 3.207, 6.779], [5.518, 9.542, 5.749], [3.553, 2.042, 21.14], [0.052, 0.571, 22.533], [3.623, 9.088, 18.41], [7.048, 2.041, 21.144], [5.298, 4.528, 22.91], [5.304, 6.97, 22.96], [2.932, 0.447, 17.973], [5.304, 9.778, 22.906], [0.214, 1.042, 15.665], [3.477, 4.389, 17.194], [7.345, 0.834, 18.361], [3.738, 2.391, 17.579], [0.415, 9.278, 16.905], [0.181, 3.189, 18.696], [0.05, 4.569, 20.953], [0.047, 7.292, 21.147], [0.058, 9.82, 20.948], [8.791, 3.189, 19.317], [1.805, 9.775, 22.904], [1.981, 0.124, 16.096], [3.55, 4.57, 20.954], [0.201, 5.404, 16.312], [0.05, 2.044, 21.146], [3.429, 6.798, 16.064], [1.78, 8.795, 19.311], [3.551, 7.29, 21.15], [8.798, 4.529, 22.908], [5.493, 9.823, 17.242], [7.055, 7.288, 21.141], [6.925, 2.786, 18.567], [6.261, 6.957, 13.938], [0.063, 3.361, 16.711], [1.805, 1.717, 22.956], [3.553, 0.571, 22.531], [3.016, 5.181, 18.915], [8.797, 6.973, 22.968], [5.476, 6.254, 15.866], [8.063, 9.534, 16.648], [4.03, 7.469, 14.126], [3.557, 9.815, 20.949], [7.051, 5.822, 22.537], [8.799, 3.159, 21.435], [3.18, 7.024, 18.036], [6.57, 8.844, 14.062], [9.45, 6.929, 16.296], [8.919, 8.841, 19.262], [7.05, 0.573, 22.535], [8.8, 8.408, 21.432], [5.104, 2.941, 19.286], [1.798, 4.525, 22.908], [8.805, 9.782, 22.9], [5.281, 8.555, 19.386], [6.681, 0.613, 16.272], [1.8, 8.406, 21.432], [1.85, 9.585, 14.254], [5.633, 2.223, 16.9], [8.29, 2.03, 16.043], [5.298, 1.722, 22.963], [5.3, 3.161, 21.435], [5.304, 8.407, 21.434], [1.794, 6.967, 22.962], [7.051, 9.818, 20.952], [0.046, 5.821, 22.538], [7.018, 9.296, 18.67], [0.24, 1.217, 18.465], [1.802, 3.159, 21.433], [3.548, 5.82, 22.54], [9.6, 8.946, 14.479], [8.799, 1.721, 22.962], [7.052, 4.566, 20.953], [0.126, 9.834, 18.886], [0.933, 5.246, 18.193], [9.761, 1.988, 13.561], [2.159, 3.202, 19.234], [9.465, 8.656, 16.021], [9.746, 2.352, 15.326], [1.775, 6.045, 15.392], [6.607, 0.9, 14.283], [9.573, 4.323, 14.803], [3.269, 8.993, 13.645], [3.16, 8.826, 16.331], [7.249, 4.523, 17.47], [5.165, 5.674, 18.774], [2.92, 1.814, 15.857], [4.376, 10.27, 13.832], [6.27, 5.916, 17.557]]}, "structure_after_r2SCAN": {"cell_angstrom": [10.5, 10.5, 28.0], "elements": "Si O O O O Si Si O O O Si O Si O O Si Si O Si Si O O O O O O O Si O O Si O O O O O O O Si O Si Si O O Si O Si O O O O Si O O O O Si O O O Si O O Si O O Si O O Si Si Si O Hf Hf O O O O O O O O Hf O Hf O O O O O Hf O Hf O Hf O O O O O Hf Hf O O Hf Hf O O O O O Hf Hf O O O O Hf Hf O O O O Hf Hf O O O O Hf Hf O O Hf Hf O Hf Hf O O O Hf O O O V V O O O V O O O O O V", "tags": "00000101101101110010101010110010110000110110010101101101111000011010010022122212111111222121212112212111221211122211112212211211122222211221221111111111111111", "positions_angstrom": [[2.89, 8.423, 5.608], [7.888, 6.806, 5.956], [8.286, 2.009, 6.934], [9.665, 8.575, 5.46], [4.387, 8.602, 5.032], [9.298, 2.22, 12.203], [6.776, 9.222, 8.489], [4.139, 3.359, 9.603], [0.319, 5.204, 12.702], [8.072, 8.752, 7.626], [9.931, 8.744, 10.806], [0.083, 5.227, 10.122], [1.938, 3.24, 6.675], [7.189, 10.496, 9.403], [8.38, 5.926, 13.864], [9.413, 6.164, 9.566], [1.843, 8.073, 8.149], [3.144, 2.26, 6.195], [7.255, 7.494, 10.901], [1.388, 6.0, 6.15], [6.104, 2.036, 10.396], [4.971, 0.527, 5.443], [0.604, 8.231, 11.812], [1.742, 9.541, 5.251], [8.1, 6.161, 10.509], [8.966, 5.626, 8.144], [9.966, 7.698, 9.55], [9.459, 4.772, 13.499], [0.643, 9.047, 7.608], [0.4, 2.81, 6.371], [0.414, 1.169, 9.921], [2.182, 4.626, 5.912], [3.262, 8.613, 11.987], [8.7, 3.686, 12.545], [7.006, 9.18, 5.198], [5.868, 2.868, 5.887], [1.496, 6.551, 7.681], [10.315, 5.756, 5.852], [2.059, 7.855, 11.206], [6.444, 8.066, 9.601], [8.16, 8.385, 6.031], [6.924, 0.723, 10.83], [8.195, 1.183, 11.681], [10.125, 0.452, 5.98], [8.85, 5.644, 6.521], [2.028, 1.471, 9.867], [0.329, 9.528, 6.07], [2.216, 8.311, 9.673], [4.987, 1.571, 7.946], [10.321, 2.275, 10.947], [2.262, 6.278, 11.346], [9.874, 1.693, 6.952], [10.424, 10.218, 10.419], [6.173, 10.264, 11.91], [2.157, 7.042, 5.172], [6.3, 7.072, 12.12], [6.302, 10.152, 13.528], [2.033, 3.798, 11.002], [8.409, 8.614, 11.366], [5.635, 9.435, 7.362], [4.702, 1.822, 6.354], [6.578, 3.609, 8.248], [3.113, 8.473, 7.225], [1.15, 5.098, 11.323], [7.732, 7.012, 18.001], [1.97, 3.516, 8.26], [2.56, 3.022, 9.688], [10.328, 1.296, 8.437], [8.047, 4.34, 6.057], [5.487, 2.67, 9.05], [7.188, 3.207, 6.779], [5.518, 9.542, 5.749], [4.196, 1.717, 21.275], [0.696, 0.246, 22.668], [4.247, 8.817, 18.608], [7.692, 1.716, 21.28], [5.941, 4.204, 23.045], [5.947, 6.645, 23.096], [3.54, 0.18, 18.202], [5.948, 9.453, 23.042], [0.933, 0.906, 15.531], [4.115, 4.043, 17.37], [7.966, 0.545, 18.477], [4.405, 2.079, 17.777], [0.933, 9.067, 17.013], [0.826, 2.88, 18.773], [0.693, 4.244, 21.088], [0.69, 6.968, 21.283], [0.701, 9.495, 21.084], [9.456, 2.85, 19.438], [2.449, 9.45, 23.039], [2.562, -0.104, 16.33], [4.193, 4.245, 21.09], [0.764, 5.118, 16.442], [0.694, 1.719, 21.282], [3.959, 6.625, 16.203], [2.376, 8.482, 19.435], [4.194, 6.965, 21.286], [9.442, 4.204, 23.044], [6.062, 9.566, 17.395], [7.698, 6.964, 21.277], [7.577, 2.509, 18.696], [6.661, 6.886, 14.046], [0.562, 3.092, 16.794], [2.448, 1.392, 23.092], [4.197, 0.246, 22.667], [3.652, 4.88, 19.044], [9.44, 6.648, 23.103], [5.995, 6.103, 15.988], [8.592, 9.221, 16.757], [4.467, 7.31, 14.226], [4.2, 9.49, 21.085], [7.694, 5.498, 22.672], [9.442, 2.834, 21.57], [3.806, 6.736, 18.183], [6.964, 8.788, 14.153], [10.037, 6.655, 16.446], [9.547, 8.55, 19.382], [7.693, 0.248, 22.671], [9.444, 8.084, 21.568], [5.76, 2.628, 19.438], [2.442, 4.2, 23.044], [9.448, 9.457, 23.036], [5.928, 8.259, 19.526], [7.236, 0.317, 16.365], [2.444, 8.081, 21.568], [2.292, 9.2, 14.484], [6.297, 1.951, 17.056], [8.933, 1.604, 16.112], [5.942, 1.397, 23.098], [5.943, 2.836, 21.57], [5.947, 8.082, 21.569], [2.438, 6.643, 23.098], [7.695, 9.494, 21.087], [0.689, 5.496, 22.674], [7.645, 9.024, 18.804], [0.945, 0.91, 18.45], [2.445, 2.834, 21.568], [4.191, 5.496, 22.675], [10.092, 8.654, 14.599], [9.442, 1.397, 23.097], [7.695, 4.242, 21.089], [0.748, 9.546, 19.032], [1.557, 4.918, 18.292], [10.01, 1.751, 13.574], [2.79, 2.897, 19.376], [10.013, 8.378, 16.15], [10.295, 2.101, 15.328], [2.343, 5.779, 15.558], [6.909, 0.808, 14.416], [10.082, 4.107, 14.868], [3.631, 8.762, 13.667], [3.696, 8.614, 16.553], [7.859, 4.246, 17.561], [5.804, 5.383, 18.881], [3.596, 1.506, 16.051], [4.688, 10.074, 13.927], [6.871, 5.644, 17.64]]}, "run_times": ["melt and quench of 2 cells with the learned potential PET-MAD, 64 runs (158 atoms): 4,164 to 5,514 s each on 4 vCPUs (AMD EPYC).", "r²SCAN relaxation, 128 runs (158 atoms): 107 to 878 s each on 16 vCPUs (AMD EPYC, Intel Xeon).", "HSE06 single point, 4 runs (158 atoms): 490 to 1,251 s each on 16 vCPUs (AMD EPYC, Intel Xeon)."]}